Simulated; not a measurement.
{"formula": "Co3Sn2S2", "space_group": "R-3m", "property": "formation and cohesive energy", "units": {"formation energy": "eV per atom", "cohesive energy": "eV per atom"}, "notes": ["The measured volume is a single paper's, mostly at room temperature, and other papers' can differ from it by 1 or 2%.", "These energies are for 0 K, without zero-point motion, and without spin–orbit coupling unless their method names it.", "The starting structure is a measured one from the Crystallography Open Database, with 7 atoms in the primitive cell.", "Each ground state has the lowest of a few collinear magnetic orders, which needn't be the real crystal's.", "A method without structure_from relaxed the crystal itself. Its time sums all of its runs on this crystal, with any search of magnetic orders. A method with structure_from starts from that ground state, whose runs its time leaves out, and so does one with relaxed_again_from, which then relaxes the crystal by its own method. Runs on elements and free atoms, which many crystals share, are mostly left out too. Machines differ, so like runs' times can differ severalfold. K-points are counted before symmetry."], "notes_on_several_methods": [{"methods": ["LDA", "BLYP", "PBE", "PBEsol", "revPBE", "RPBE", "BEEF-vdW", "optB86b-vdW", "optB88-vdW", "PBE+D3", "rev-vdW-DF2", "revPBE+D3", "rVV10", "vdW-DF-cx", "vdW-DF2", "vdW-DF3-opt2", "LAK", "MS2", "OFR2", "r²SCAN", "r²SCAN+D3", "r²SCAN+D4", "r²SCAN+rVV10", "r²SCAN+rVV10, corrected for spin–orbit coupling", "r²SCAN, corrected for spin–orbit coupling"], "note": "The ground state's runs didn't search the filling of the open d or f shell, so a state of lower energy, perhaps with a gap, may have been missed."}], "calculated": {"the local density approximation": [{"method": "LDA", "program": "our DFT code", "notes": ["Its PAW files were made for PBE, and in tests two programs' LDA formation energies typically differed by 0.01 eV per atom, and by 0.02 in oxides."], "values": {"formation energy": -0.493}, "volume_above_measured_percent": -6.3, "magnetic_order": "ferromagnetic, undecided", "vCPU_hours": 0.65, "longest_run": "Our DFT code, LDA single point with band energies (7 atoms, 1,024 k-points, bands at 209 k-points, spin-polarised): 35 s on 16 vCPUs (Intel Xeon)"}], "GGAs": [{"method": "BLYP", "program": "our DFT code", "values": {"formation energy": -0.209}, "volume_above_measured_percent": 10.1, "magnetic_order": "ferromagnetic", "vCPU_hours": 1.1, "longest_run": "Our DFT code, BLYP single point (7 atoms, 7×7×7 k-mesh, spin-polarised, light settings): 52 s on 4 vCPUs (Intel Xeon)"}, {"method": "PBE", "program": "our DFT code", "values": {"formation energy": -0.343}, "volume_above_measured_percent": 1.6, "magnetic_order": "ferromagnetic", "vCPU_hours": 0.69, "longest_run": "Our DFT code, PBE single point (7 atoms, 7×7×7 k-mesh, spin-polarised, light settings): 46 s on 4 vCPUs (Intel Xeon)"}, {"method": "PBEsol", "program": "our DFT code", "values": {"formation energy": -0.441}, "volume_above_measured_percent": -3.5, "magnetic_order": "ferromagnetic", "vCPU_hours": 0.88, "longest_run": "Our DFT code, PBEsol single point (7 atoms, 7×7×7 k-mesh, spin-polarised, light settings): 42 s on 4 vCPUs (Intel Xeon)"}, {"method": "revPBE", "program": "our DFT code", "values": {"formation energy": -0.274}, "volume_above_measured_percent": 3.7, "magnetic_order": "ferromagnetic", "vCPU_hours": 0.76, "longest_run": "Our DFT code, revPBE single point (7 atoms, 7×7×7 k-mesh, spin-polarised, light settings): 46 s on 4 vCPUs (Intel Xeon)"}, {"method": "RPBE", "program": "our DFT code", "values": {"formation energy": -0.256}, "volume_above_measured_percent": 4.6, "magnetic_order": "ferromagnetic", "vCPU_hours": 1.1, "longest_run": "Our DFT code, RPBE single point (7 atoms, 7×7×7 k-mesh, spin-polarised, light settings): 47 s on 4 vCPUs (Intel Xeon)"}], "GGAs with dispersion forces": [{"method": "BEEF-vdW", "program": "VASP 6.6.1", "values": {"formation energy": -0.287}, "volume_above_measured_percent": 3.4, "magnetic_order": "ferromagnetic"}, {"method": "optB86b-vdW", "program": "VASP 6.6.1", "values": {"formation energy": -0.402}, "volume_above_measured_percent": -0.9, "magnetic_order": "ferromagnetic"}, {"method": "optB88-vdW", "program": "VASP 6.6.1", "values": {"formation energy": -0.376}, "volume_above_measured_percent": 1.9, "magnetic_order": "ferromagnetic"}, {"method": "PBE+D3", "program": "our DFT code", "values": {"formation energy": -0.431}, "volume_above_measured_percent": -2.6, "magnetic_order": "ferromagnetic", "vCPU_hours": 0.86, "longest_run": "Our DFT code, PBE+D3 single point (14 atoms, 200 k-points, spin-polarised, light settings): 44 s on 16 vCPUs (Intel Xeon)"}, {"method": "rev-vdW-DF2", "program": "VASP 6.6.1", "values": {"formation energy": -0.403}, "volume_above_measured_percent": -0.4, "magnetic_order": "ferromagnetic"}, {"method": "revPBE+D3", "program": "our DFT code", "values": {"formation energy": -0.46}, "volume_above_measured_percent": -4.3, "magnetic_order": "ferromagnetic", "vCPU_hours": 0.78, "longest_run": "Our DFT code, revPBE+D3 single point (7 atoms, 7×7×7 k-mesh, spin-polarised, light settings): 45 s on 4 vCPUs (Intel Xeon)"}, {"method": "rVV10", "program": "VASP 6.6.1", "values": {"formation energy": -0.326}, "volume_above_measured_percent": 4.5, "magnetic_order": "ferromagnetic"}, {"method": "vdW-DF-cx", "program": "VASP 6.6.1", "values": {"formation energy": -0.423}, "volume_above_measured_percent": -2.7, "magnetic_order": "ferromagnetic"}, {"method": "vdW-DF2", "program": "VASP 6.6.1", "values": {"formation energy": -0.23}, "volume_above_measured_percent": 14.4, "magnetic_order": "ferromagnetic"}, {"method": "vdW-DF3-opt2", "program": "VASP 6.6.1", "values": {"formation energy": -0.41}, "volume_above_measured_percent": -0.9, "magnetic_order": "ferromagnetic"}], "meta-GGAs": [{"method": "LAK", "program": "VASP 6.6.1", "values": {"formation energy": -0.117}, "volume_above_measured_percent": 12.1, "magnetic_order": "ferromagnetic"}, {"method": "MS2", "program": "VASP 6.6.1", "notes": ["In our tests on magnetic metals, MS2's runs in VASP on one structure settled in states up to 0.17 eV per atom apart."], "values": {"formation energy": -0.34}, "volume_above_measured_percent": 0.0, "magnetic_order": "ferromagnetic, undecided", "notes_on_the_results": {"notes": ["Its formation energy is from ferromagnetic fcc Co (space group Fm-3m, not its usual form), white Sn (space group I4_1/amd; MS2 puts this form 101 meV per atom lower than grey Sn) and orthorhombic S₈ (space group Fddd)."]}}, {"method": "OFR2", "program": "VASP 6.6.1", "notes": ["In our tests this functional took one or more elements, which it isn't run on, to energies that seem too low by over 0.1 eV per atom. A compound could do the same."], "values": {"formation energy": -0.377}, "volume_above_measured_percent": -2.3, "magnetic_order": "ferromagnetic"}, {"method": "r²SCAN", "program": "our DFT code", "values": {"formation energy": -0.286, "cohesive energy": 4.09}, "volume_above_measured_percent": -0.7, "magnetic_order": "ferromagnetic, undecided", "vCPU_hours": 1.1, "H100_GPU_hours": 0.001, "longest_run": "Our DFT code, r²SCAN single point (7 atoms, 7×7×7 k-mesh, spin-polarised, light settings): 2.0 min on 4 vCPUs (Intel Xeon Platinum 8259CL)", "notes_on_the_results": {"notes": ["Its formation energy is from ferromagnetic fcc Co (space group Fm-3m, lower in r²SCAN than its usual form), grey Sn (space group Fd-3m) and orthorhombic S₈ (space group Fddd)."]}}, {"method": "r²SCAN", "program": "VASP 6.6.1", "values": {"formation energy": -0.284, "cohesive energy": 4.05}, "volume_above_measured_percent": -0.7, "magnetic_order": "ferromagnetic, undecided", "notes_on_the_results": {"notes": ["Its formation energy is from ferromagnetic fcc Co (space group Fm-3m, lower in r²SCAN than its usual form), grey Sn (space group Fd-3m) and orthorhombic S₈ (space group Fddd)."]}}, {"method": "r²SCAN+D3", "program": "our DFT code", "values": {"formation energy": -0.33}, "volume_above_measured_percent": -2.5, "magnetic_order": "ferromagnetic", "vCPU_hours": 1.4, "longest_run": "Our DFT code, r²SCAN+D3 single point (7 atoms, 7×7×7 k-mesh, spin-polarised, light settings): 97 s on 4 vCPUs (Intel Xeon)"}, {"method": "r²SCAN+D4", "program": "our DFT code", "values": {"formation energy": -0.321}, "volume_above_measured_percent": -1.9, "magnetic_order": "ferromagnetic", "vCPU_hours": 2.0, "longest_run": "Our DFT code, r²SCAN+D4 single point (7 atoms, 7×7×7 k-mesh, spin-polarised, light settings): 99 s on 4 vCPUs (Intel Xeon)"}, {"method": "r²SCAN+rVV10", "program": "our DFT code", "values": {"formation energy": -0.326, "cohesive energy": 4.33}, "volume_above_measured_percent": -2.1, "magnetic_order": "ferromagnetic", "vCPU_hours": 3.3, "longest_run": "Our DFT code, r²SCAN+rVV10 relaxation (14 atoms, 200 k-points, spin-polarised, 4 steps): 2.3 min on 16 vCPUs (Intel Xeon)", "notes_on_the_results": {"notes": ["Its formation energy is from ferromagnetic fcc Co (space group Fm-3m, lower in r²SCAN+rVV10 than its usual form), grey Sn (space group Fd-3m) and orthorhombic S₈ (space group Fddd)."]}}, {"method": "r²SCAN+rVV10, corrected for spin–orbit coupling", "program": "our DFT code", "structure_from": "r²SCAN+rVV10", "spin_orbit_shift_from": {"formation energy": "r²SCAN+rVV10+SOC in our DFT code"}, "values": {"formation energy": -0.324}, "vCPU_hours": 0.76, "longest_run": "Our DFT code, r²SCAN+rVV10+SOC single point with density of states (7 atoms, 6×6×6 k-mesh, 12×12×12 k-mesh for the density of states): 97 s on 16 vCPUs (Intel Xeon)", "notes_on_the_results": {"notes": ["Its formation energy is from ferromagnetic fcc Co (space group Fm-3m, lower in r²SCAN+rVV10 than its usual form), grey Sn (space group Fd-3m) and orthorhombic S₈ (space group Fddd)."]}}, {"method": "r²SCAN, corrected for spin–orbit coupling", "program": "our DFT code", "structure_from": "r²SCAN", "spin_orbit_shift_from": {"formation energy": "r²SCAN+SOC in our DFT code"}, "values": {"formation energy": -0.284}, "vCPU_hours": 0.38, "longest_run": "Our DFT code, r²SCAN+SOC single point with density of states (7 atoms, 6×6×6 k-mesh, 12×12×12 k-mesh for the density of states): 53 s on 16 vCPUs (AMD EPYC)", "notes_on_the_results": {"notes": ["Its formation energy is from ferromagnetic fcc Co (space group Fm-3m, lower in r²SCAN than its usual form), grey Sn (space group Fd-3m) and orthorhombic S₈ (space group Fddd)."]}}], "hybrid functionals": [{"method": "B3LYP", "program": "our DFT code", "values": {"formation energy": -0.216}, "volume_above_measured_percent": 13.2, "magnetic_order": "ferromagnetic", "vCPU_hours": 24, "H100_GPU_hours": 0.001, "longest_run": "Our DFT code, B3LYP relaxation (14 atoms, 64 k-points, spin-polarised, 6 steps): 54 min on 16 vCPUs (Intel Xeon)"}, {"method": "HSE06", "program": "our DFT code", "values": {"formation energy": -0.296}, "volume_above_measured_percent": 5.3, "magnetic_order": "ferromagnetic, undecided", "vCPU_hours": 19, "H100_GPU_hours": 0.001, "longest_run": "Our DFT code, HSE06 relaxation (14 atoms, 64 k-points, spin-polarised, 7 steps): 20 min on 16 vCPUs (Intel Xeon)"}, {"method": "HSE06+D3", "program": "our DFT code", "values": {"formation energy": -0.398}, "volume_above_measured_percent": -1.1, "magnetic_order": "ferromagnetic", "vCPU_hours": 34, "longest_run": "Our DFT code, HSE06+D3 relaxation (14 atoms, 64 k-points, spin-polarised, 8 steps): 76 min on 16 vCPUs (Intel Xeon)"}, {"method": "HSEsol", "program": "our DFT code", "values": {"formation energy": -0.344}, "volume_above_measured_percent": 0.2, "magnetic_order": "ferromagnetic, undecided", "vCPU_hours": 17, "H100_GPU_hours": 0.001, "longest_run": "Our DFT code, HSEsol relaxation (14 atoms, 64 k-points, spin-polarised, 7 steps): 27 min on 16 vCPUs (Intel Xeon)"}, {"method": "PBE0", "program": "our DFT code", "values": {"formation energy": -0.301}, "volume_above_measured_percent": 4.9, "magnetic_order": "ferromagnetic, undecided", "vCPU_hours": 19, "H100_GPU_hours": 0.001, "longest_run": "Our DFT code, PBE0 relaxation (14 atoms, 64 k-points, spin-polarised, 7 steps): 26 min on 16 vCPUs (Intel Xeon)"}, {"method": "r²SCAN0", "program": "our DFT code", "values": {"formation energy": -0.304}, "volume_above_measured_percent": 6.5, "magnetic_order": "ferromagnetic, undecided", "vCPU_hours": 34, "H100_GPU_hours": 0.001, "longest_run": "Our DFT code, r²SCAN0 relaxation (14 atoms, 64 k-points, spin-polarised, 6 steps): 60 min on 16 vCPUs (Intel Xeon)", "notes_on_the_results": {"notes": ["Its formation energy is from hcp Co (space group P6_3/mmc, antiferromagnetic in the lowest state that our search found in r²SCAN0, unlike the real metal), grey Sn (space group Fd-3m) and orthorhombic S₈ (space group Fddd)."]}}, {"method": "r²SCANh", "program": "our DFT code", "values": {"formation energy": -0.259}, "volume_above_measured_percent": 3.9, "magnetic_order": "ferromagnetic", "vCPU_hours": 17, "H100_GPU_hours": 0.001, "longest_run": "Our DFT code, r²SCANh relaxation (14 atoms, 64 k-points, spin-polarised, 4 steps): 20 min on 16 vCPUs (Intel Xeon)"}, {"method": "HSE06, corrected for spin–orbit coupling", "program": "our DFT code", "structure_from": "HSE06", "spin_orbit_shift_from": {"formation energy": "r²SCAN+SOC in our DFT code"}, "values": {"formation energy": -0.294}, "vCPU_hours": 0.22, "longest_run": "Our DFT code, r²SCAN+SOC single point with density of states (7 atoms, 243 k-points, 1,944-point k-mesh for the density of states): 50 s on 16 vCPUs (AMD EPYC)"}]}, "without_a_value": [{"methods": ["SCAN in VASP"], "why": "Our set-up doesn't run it."}, {"methods": ["AM05 in VASP"], "why": "It ran, and gave no value of this that we count. Its report says: Elemental S couldn't be calculated in AM05, so there is no formation energy."}, {"methods": ["PBE+U in our DFT code"], "why": "It ran, and gave no value of this that we count."}, {"methods": ["revTPSS in VASP"], "why": "Our set-up doesn't run it."}]}